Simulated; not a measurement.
{"series": "A free film of monoclinic (P2₁/c) HfO2 with (001) faces, 6 layers of cations thick, at its crystal's own lattice, with n × (HF taken up) on each face of the cell", "what_changes": "the number n", "about": "These values are gathered from the members' own records, and the series may have further members that aren't given here. A pair of members is compared in the methods that have both. The methods disagree on it if two put it in opposite orders, each by more than any stated margin, and it's otherwise too close to tell if one is within that margin. Signs are counted likewise. A percentage is null where the mean size is within the margin. Agreement between methods doesn't show that they're right.", "quantities": [{"quantity": "the mean surface energy of its two faces, against free HF at 0 K, in J/m²", "methods_and_checks": ["Single points, in VASP unless another code is named, on r²SCAN+rVV10 structures that the learned potential PET-MAD searched, at 0 K with static nuclei. One-shot HSE06 is HSE06's energy and levels on r²SCAN+rVV10's orbitals, without self-consistency. It hasn't been checked against measurements. A search with twice the effort, from another seed, found a lower form, by over 0.02 J/m², in 3 of 34 films with an ending or moved ions that keep their phase. The largest gain was 0.09 J/m², or 8% of their mean surface energy. The records give the forms so found, but a film with no such start may have missed as much."], "members": [{"member": "n = 1", "r²SCAN+rVV10": 0.355, "r²SCAN": 0.181, "PBEsol": 0.184, "LDA": 0.185, "one-shot HSE06": 0.178, "HSE06": 0.175}, {"member": "n = 2", "r²SCAN+rVV10": -0.692, "r²SCAN": -0.791, "PBEsol": -0.693, "LDA": -0.912, "one-shot HSE06": -0.678, "HSE06": -0.683}], "agreement": {"margin": 0.02, "all methods": {"on_each_member's_sign": {"agree": 2, "disagree": 0}, "on_each_pair's_order": {"agree": 1, "disagree": 0}}, "r²SCAN against r²SCAN+rVV10": {"on_each_member's_sign": {"agree": 2, "disagree": 0}, "on_each_pair's_order": {"agree": 1, "disagree": 0}, "mean_difference": -0.137, "mean_absolute_difference_as_percent_of_the_mean_size": 26.1, "mean_absolute_difference_in_changes_between_members_as_percent_of_their_mean_size": 7.2}, "PBEsol against r²SCAN+rVV10": {"on_each_member's_sign": {"agree": 2, "disagree": 0}, "on_each_pair's_order": {"agree": 1, "disagree": 0}, "mean_difference": -0.086, "mean_absolute_difference_as_percent_of_the_mean_size": 16.4, "mean_absolute_difference_in_changes_between_members_as_percent_of_their_mean_size": 16.2}, "LDA against r²SCAN+rVV10": {"on_each_member's_sign": {"agree": 2, "disagree": 0}, "on_each_pair's_order": {"agree": 1, "disagree": 0}, "mean_difference": -0.195, "mean_absolute_difference_as_percent_of_the_mean_size": 37.2, "mean_absolute_difference_in_changes_between_members_as_percent_of_their_mean_size": 4.8}, "one-shot HSE06 against r²SCAN+rVV10": {"on_each_member's_sign": {"agree": 2, "disagree": 0}, "on_each_pair's_order": {"agree": 1, "disagree": 0}, "mean_difference": -0.0815, "mean_absolute_difference_as_percent_of_the_mean_size": 18.2, "mean_absolute_difference_in_changes_between_members_as_percent_of_their_mean_size": 18.2}, "HSE06 against r²SCAN+rVV10": {"on_each_member's_sign": {"agree": 2, "disagree": 0}, "on_each_pair's_order": {"agree": 1, "disagree": 0}, "mean_difference": -0.0855, "mean_absolute_difference_as_percent_of_the_mean_size": 18.1, "mean_absolute_difference_in_changes_between_members_as_percent_of_their_mean_size": 18.1}}}, {"quantity": "the film's energy over the compound's usual crystal, against free HF at 0 K, in meV per cation", "methods_and_checks": ["Single points, in VASP unless another code is named, on r²SCAN+rVV10 structures that the learned potential PET-MAD searched, at 0 K with static nuclei. One-shot HSE06 is HSE06's energy and levels on r²SCAN+rVV10's orbitals, without self-consistency. It hasn't been checked against measurements. A search with twice the effort, from another seed, found a lower form, by over 0.02 J/m², in 3 of 34 films with an ending or moved ions that keep their phase. The largest gain was 0.09 J/m², or 8% of their mean surface energy. The records give the forms so found, but a film with no such start may have missed as much."], "members": [{"member": "n = 1", "r²SCAN+rVV10": 97.5, "r²SCAN": 49.7, "PBEsol": 50.5, "LDA": 50.8, "one-shot HSE06": 48.8, "HSE06": 47.9}, {"member": "n = 2", "r²SCAN+rVV10": -189.8, "r²SCAN": -216.9, "PBEsol": -189.9, "LDA": -250.1, "one-shot HSE06": -185.9, "HSE06": -187.2}], "agreement": {"margin": 3.0, "all methods": {"on_each_member's_sign": {"agree": 2, "disagree": 0}, "on_each_pair's_order": {"agree": 1, "disagree": 0}}, "r²SCAN against r²SCAN+rVV10": {"on_each_member's_sign": {"agree": 2, "disagree": 0}, "on_each_pair's_order": {"agree": 1, "disagree": 0}, "mean_difference": -37.4, "mean_absolute_difference_as_percent_of_the_mean_size": 26.1, "mean_absolute_difference_in_changes_between_members_as_percent_of_their_mean_size": 7.2}, "PBEsol against r²SCAN+rVV10": {"on_each_member's_sign": {"agree": 2, "disagree": 0}, "on_each_pair's_order": {"agree": 1, "disagree": 0}, "mean_difference": -23.5, "mean_absolute_difference_as_percent_of_the_mean_size": 16.4, "mean_absolute_difference_in_changes_between_members_as_percent_of_their_mean_size": 16.3}, "LDA against r²SCAN+rVV10": {"on_each_member's_sign": {"agree": 2, "disagree": 0}, "on_each_pair's_order": {"agree": 1, "disagree": 0}, "mean_difference": -53.5, "mean_absolute_difference_as_percent_of_the_mean_size": 37.2, "mean_absolute_difference_in_changes_between_members_as_percent_of_their_mean_size": 4.7}, "one-shot HSE06 against r²SCAN+rVV10": {"on_each_member's_sign": {"agree": 2, "disagree": 0}, "on_each_pair's_order": {"agree": 1, "disagree": 0}, "mean_difference": -22.4, "mean_absolute_difference_as_percent_of_the_mean_size": 18.3, "mean_absolute_difference_in_changes_between_members_as_percent_of_their_mean_size": 18.3}, "HSE06 against r²SCAN+rVV10": {"on_each_member's_sign": {"agree": 2, "disagree": 0}, "on_each_pair's_order": {"agree": 1, "disagree": 0}, "mean_difference": -23.5, "mean_absolute_difference_as_percent_of_the_mean_size": 18.2, "mean_absolute_difference_in_changes_between_members_as_percent_of_their_mean_size": 18.2}}}, {"quantity": "the film's gap, in eV", "methods_and_checks": ["Single points, in VASP unless another code is named, on r²SCAN+rVV10 structures that the learned potential PET-MAD searched, at 0 K with static nuclei. One-shot HSE06 is HSE06's energy and levels on r²SCAN+rVV10's orbitals, without self-consistency. The crystals' ionisation energies in HSE06, one-shot or self-consistent, against 9 from photoemission on oxides and GaN: 7% off on average (our mark is 10%), and 3 are too large in size; the changes between them are 71% off (mark 50%), and 24 of 27 go the right way. This missed our marks. A search with twice the effort, from another seed, found a lower form, by over 0.02 J/m², in 3 of 34 films with an ending or moved ions that keep their phase. The largest gain was 0.09 J/m², or 8% of their mean surface energy. The records give the forms so found, but a film with no such start may have missed as much. With hydrogen on the faces, the levels depend on which of several nearly tied arrangements is lowest. In 33 of our first 94 watered films with several forms, those within 0.1 eV of each other differed by over 0.5 eV in the vacuum's step, and by up to 1.9 eV, or 30% of an ionisation energy. One-shot gaps are wider than self-consistent ones by 10% in TiO2, 32% in CeO2, and within 5% of them in our other compounds that had both."], "members": [{"member": "n = 1", "r²SCAN+rVV10": 4.71, "one-shot HSE06": 5.93, "HSE06": 5.83}, {"member": "n = 2", "r²SCAN+rVV10": 4.66, "one-shot HSE06": 5.87, "HSE06": 5.78}], "agreement": {"margin": 0.05, "all methods": {"on_each_member's_sign": {"agree": 2, "disagree": 0}, "on_each_pair's_order": {"agree": 0, "disagree": 0, "too_close_to_tell": 1}}, "one-shot HSE06 against r²SCAN+rVV10": {"on_each_member's_sign": {"agree": 2, "disagree": 0}, "on_each_pair's_order": {"agree": 0, "disagree": 0, "too_close_to_tell": 1}, "mean_difference": 1.21, "mean_absolute_difference_as_percent_of_the_mean_size": 25.9, "mean_absolute_difference_in_changes_between_members_as_percent_of_their_mean_size": null}, "HSE06 against r²SCAN+rVV10": {"on_each_member's_sign": {"agree": 2, "disagree": 0}, "on_each_pair's_order": {"agree": 0, "disagree": 0, "too_close_to_tell": 1}, "mean_difference": 1.12, "mean_absolute_difference_as_percent_of_the_mean_size": 23.9, "mean_absolute_difference_in_changes_between_members_as_percent_of_their_mean_size": null}}}, {"quantity": "the crystal's ionisation energy through the film's faces, as their mean, in eV", "methods_and_checks": ["Single points, in VASP unless another code is named, on r²SCAN+rVV10 structures that the learned potential PET-MAD searched, at 0 K with static nuclei. One-shot HSE06 is HSE06's energy and levels on r²SCAN+rVV10's orbitals, without self-consistency. The crystals' ionisation energies in HSE06, one-shot or self-consistent, against 9 from photoemission on oxides and GaN: 7% off on average (our mark is 10%), and 3 are too large in size; the changes between them are 71% off (mark 50%), and 24 of 27 go the right way. This missed our marks. A search with twice the effort, from another seed, found a lower form, by over 0.02 J/m², in 3 of 34 films with an ending or moved ions that keep their phase. The largest gain was 0.09 J/m², or 8% of their mean surface energy. The records give the forms so found, but a film with no such start may have missed as much. With hydrogen on the faces, the levels depend on which of several nearly tied arrangements is lowest. In 33 of our first 94 watered films with several forms, those within 0.1 eV of each other differed by over 0.5 eV in the vacuum's step, and by up to 1.9 eV, or 30% of an ionisation energy. One-shot gaps are wider than self-consistent ones by 10% in TiO2, 32% in CeO2, and within 5% of them in our other compounds that had both."], "members": [{"member": "n = 1", "r²SCAN+rVV10": 7.87, "one-shot HSE06": 8.61, "HSE06": 8.62}, {"member": "n = 2", "r²SCAN+rVV10": 7.64, "one-shot HSE06": 8.37, "HSE06": 8.42}], "agreement": {"margin": 0.05, "all methods": {"on_each_member's_sign": {"agree": 2, "disagree": 0}, "on_each_pair's_order": {"agree": 1, "disagree": 0}}, "one-shot HSE06 against r²SCAN+rVV10": {"on_each_member's_sign": {"agree": 2, "disagree": 0}, "on_each_pair's_order": {"agree": 1, "disagree": 0}, "mean_difference": 0.735, "mean_absolute_difference_as_percent_of_the_mean_size": 9.5, "mean_absolute_difference_in_changes_between_members_as_percent_of_their_mean_size": 4.3}, "HSE06 against r²SCAN+rVV10": {"on_each_member's_sign": {"agree": 2, "disagree": 0}, "on_each_pair's_order": {"agree": 1, "disagree": 0}, "mean_difference": 0.765, "mean_absolute_difference_as_percent_of_the_mean_size": 9.9, "mean_absolute_difference_in_changes_between_members_as_percent_of_their_mean_size": 13.0}}}, {"quantity": "the energy of the change from the bare film, against free HF at 0 K, in eV for each (HF taken up)", "methods_and_checks": ["Single points, in VASP unless another code is named, on r²SCAN+rVV10 structures that the learned potential PET-MAD searched, at 0 K with static nuclei. One-shot HSE06 is HSE06's energy and levels on r²SCAN+rVV10's orbitals, without self-consistency. It hasn't been checked against measurements. A search with twice the effort, from another seed, found a lower form, by over 0.02 J/m², in 3 of 34 films with an ending or moved ions that keep their phase. The largest gain was 0.09 J/m², or 8% of their mean surface energy. The records give the forms so found, but a film with no such start may have missed as much."], "members": [{"member": "n = 1", "r²SCAN+rVV10": -2.761, "r²SCAN": -2.61, "PBEsol": -2.493, "LDA": -2.967, "one-shot HSE06": -2.367, "HSE06": -2.365}, {"member": "n = 2", "r²SCAN+rVV10": -2.242, "r²SCAN": -2.105, "PBEsol": -1.968, "LDA": -2.386, "one-shot HSE06": -1.888, "HSE06": -1.888}], "agreement": {"margin": 0.03, "all methods": {"on_each_member's_sign": {"agree": 2, "disagree": 0}, "on_each_pair's_order": {"agree": 1, "disagree": 0}}, "r²SCAN against r²SCAN+rVV10": {"on_each_member's_sign": {"agree": 2, "disagree": 0}, "on_each_pair's_order": {"agree": 1, "disagree": 0}, "mean_difference": 0.144, "mean_absolute_difference_as_percent_of_the_mean_size": 5.8, "mean_absolute_difference_in_changes_between_members_as_percent_of_their_mean_size": 2.7}, "PBEsol against r²SCAN+rVV10": {"on_each_member's_sign": {"agree": 2, "disagree": 0}, "on_each_pair's_order": {"agree": 1, "disagree": 0}, "mean_difference": 0.271, "mean_absolute_difference_as_percent_of_the_mean_size": 10.8, "mean_absolute_difference_in_changes_between_members_as_percent_of_their_mean_size": 1.2}, "LDA against r²SCAN+rVV10": {"on_each_member's_sign": {"agree": 2, "disagree": 0}, "on_each_pair's_order": {"agree": 1, "disagree": 0}, "mean_difference": -0.175, "mean_absolute_difference_as_percent_of_the_mean_size": 7.0, "mean_absolute_difference_in_changes_between_members_as_percent_of_their_mean_size": 11.9}, "one-shot HSE06 against r²SCAN+rVV10": {"on_each_member's_sign": {"agree": 2, "disagree": 0}, "on_each_pair's_order": {"agree": 1, "disagree": 0}, "mean_difference": 0.374, "mean_absolute_difference_as_percent_of_the_mean_size": 15.0, "mean_absolute_difference_in_changes_between_members_as_percent_of_their_mean_size": 7.7}, "HSE06 against r²SCAN+rVV10": {"on_each_member's_sign": {"agree": 2, "disagree": 0}, "on_each_pair's_order": {"agree": 1, "disagree": 0}, "mean_difference": 0.375, "mean_absolute_difference_as_percent_of_the_mean_size": 15.0, "mean_absolute_difference_in_changes_between_members_as_percent_of_their_mean_size": 8.1}}}, {"quantity": "the mean surface stress, in N/m", "methods_and_checks": ["Single points, in VASP unless another code is named, on r²SCAN+rVV10 structures that the learned potential PET-MAD searched, at 0 K with static nuclei. One-shot HSE06 is HSE06's energy and levels on r²SCAN+rVV10's orbitals, without self-consistency. It hasn't been checked against measurements. A search with twice the effort, from another seed, found a lower form, by over 0.02 J/m², in 3 of 34 films with an ending or moved ions that keep their phase. The largest gain was 0.09 J/m², or 8% of their mean surface energy. The records give the forms so found, but a film with no such start may have missed as much."], "members": [{"member": "n = 1", "r²SCAN+rVV10": 1.47}, {"member": "n = 2", "r²SCAN+rVV10": -0.94}]}]}